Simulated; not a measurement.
{"material": "amorphous SiO₂/largely crystalline HfO₂ with an oxide layer of 50% La and 50% Pa", "family": "dipole layers between amorphous silica and largely crystalline hafnia", "design": {"dopant": "La", "codopant": "Pa", "share": 50}, "added_cations_1e14_per_cm2": {"La": 3.63, "Pa": 3.63}, "method": "Learned potentials made this structure. NEP89 quenched the two films, and PET-MAD relaxed them, and then, with every mass set to 25 u, melted the middle of the stack at 5000 K, held it at 3200 K for 4.5 ps, cooled it to 1400 K in 9 ps and then to 100 K, and relaxed it. r²SCAN at 500 eV (PAW, Γ point, dipole correction) then relaxed it for up to 12 steps, towards 0.12 eV/Å. Atoms tagged 0 stayed where the potentials put them, and those tagged 2 moved as one body. The undoped stacks' and crystalline oxides' values were calculated beforehand in the DFT code, with the same PAW files. A threshold shift is the vacuum step of a blank, which is the same stack with a layer of HfO₂, less this stack's.", "check_against_measurements": "This method missed its check: for six elements, differences between mean shifts were 0.32 V off, where 0.25 was allowed and predicting no change gives 0.44. That supports a large change's direction, and not its size. The other quantities are unchecked. No measured shift was compared for Pa.", "limits": "There is no silicon channel, gate metal or fixed charge, and the layer was put at the interface by hand. The potentials have no explicit long-range electrostatics. PET-MAD's energies favour large dipoles more than r²SCAN's do, so it probably exaggerates differences between layers. The slab's free faces can set its gap. The melt's height is fixed by an assumed volume for each oxide, which the added thickness mostly repeats.", "note": "This is one small glass. Its step scatters from glass to glass by 0.6 to 1.2 V, depending on the layer, so only the mean of many is a prediction. A state's shares are as the DFT code divides it among the atoms, and another division would give other shares.", "zero_of_the_shifts": "The blank only adds HfO₂ to HfO₂, which should shift nothing, yet its vacuum step lies 0.26 ± 0.05 V from that of the stack with no layer, for an unknown cause. So the zero of these shifts is unsure by about that much, and those from the blank were mostly more negative than the measured ones.", "threshold_shift_of_all_cells_V": {"mean": -0.387, "standard_error": 0.07, "cells": 128, "mean_from_the_stack_with_no_layer": -0.122}, "r2SCAN": {"vacuum_step_hafnia_less_silica_eV": -0.621, "slab_gap_eV": 2.514, "highest_filled_state_shares": {"Si": 0.0, "O": 0.95, "Hf": 0.05, "La": 0.0, "Pa": 0.0}, "lowest_empty_state_shares": {"Si": 0.0, "O": 0.1, "Hf": 0.0, "La": 0.0, "Pa": 0.89}, "threshold_shift_V": -0.907, "largest_force_left_eV_per_angstrom": 0.115, "dopants": {"La": {"effective_coordination_number": 4.94, "oxygen_bond_angstrom": 2.424, "share_of_its_oxygens_on_Si": 0.61, "share_of_its_oxygens_on_Hf": 0.35}, "Pa": {"effective_coordination_number": 5.56, "oxygen_bond_angstrom": 2.185, "share_of_its_oxygens_on_Si": 0.45, "share_of_its_oxygens_on_Hf": 0.45}}, "Si_O_Si_bridges": 39, "oxygens_on_one_Si": 18, "O_O_bonds": 0}, "structure_from_the_learned_potentials": {"cell_angstrom": [10.5, 10.5, 30.0], "elements": "Si O O O O O O O O O Si O Si O O Si Si Si O O O O Si O O O O O Si O O Si O O O Si Si O O O O O O O O Si O Si O O Si Si Si O Si Si Si Si O O Si O O Si O O O Si O O Si O O O Hf Hf Hf O O Hf Hf O O O O Hf O O O Hf O O Hf O O O Hf O O Hf Hf Hf O Hf O O O O Hf O Hf O O O Hf Hf O O O O Hf O Hf O Hf O O O O Hf O O O O O O O Hf O O O O Hf Hf O O O La O O La O O O O O O La Pa Pa La O O O Pa O Pa O", "tags": "101111111000101100001001001001001111110001001000101111111000110011000111211211111111222211121212121221211221222221112122212122121222112111211222111111111111111111111111", "positions_angstrom": [[6.766, 4.451, 11.622], [1.604, 3.578, 8.771], [8.492, 6.871, 9.781], [0.668, 0.319, 10.218], [0.183, 5.336, 10.05], [8.075, 9.688, 9.975], [7.715, 8.688, 12.421], [5.569, 5.006, 10.706], [5.551, 9.173, 10.664], [5.848, 6.997, 9.134], [1.526, 3.075, 7.238], [8.261, 9.441, 5.507], [3.922, 9.298, 15.968], [1.726, 1.472, 7.173], [5.856, 3.834, 15.311], [10.194, 1.402, 10.882], [8.939, 3.014, 6.153], [4.393, 4.19, 7.18], [9.164, 0.213, 7.63], [5.529, 4.785, 6.122], [4.692, 1.112, 10.537], [5.599, 0.946, 6.336], [9.341, 0.075, 6.012], [0.362, 2.84, 10.93], [7.541, 5.536, 7.691], [2.897, 3.779, 6.574], [3.592, 0.318, 15.467], [0.413, 10.182, 5.75], [8.28, 0.438, 8.95], [2.17, 4.447, 11.464], [4.138, 5.215, 8.413], [7.196, 8.347, 6.139], [8.94, 1.576, 9.89], [9.436, 3.652, 13.615], [0.732, 8.212, 10.255], [10.318, 2.282, 13.731], [1.42, 9.496, 9.633], [10.13, 7.349, 15.101], [1.435, 9.415, 7.99], [3.192, 10.084, 6.102], [8.231, 4.339, 5.45], [6.791, 0.464, 12.031], [5.116, 2.912, 7.876], [6.744, 0.899, 8.665], [8.227, 4.555, 10.882], [7.1, 5.345, 6.132], [7.702, 2.66, 7.177], [7.386, 6.855, 8.635], [2.933, 9.592, 10.297], [7.171, 6.848, 5.451], [1.141, 4.031, 10.243], [4.732, 5.981, 9.722], [5.561, 1.548, 11.85], [6.402, 2.908, 11.808], [4.435, 10.113, 9.942], [9.247, 5.798, 10.687], [7.047, 9.511, 11.24], [1.708, 10.411, 6.734], [7.702, 8.119, 7.669], [9.097, 1.572, 5.361], [2.622, 4.574, 17.04], [6.929, 5.272, 13.014], [4.488, 10.1, 8.331], [6.295, 1.896, 7.474], [5.17, 9.445, 17.085], [9.864, 1.183, 12.483], [5.653, 8.899, 6.157], [4.717, 10.113, 6.722], [10.487, 3.394, 6.664], [3.614, 4.218, 13.723], [2.1, 4.195, 13.174], [3.58, 6.708, 10.535], [4.634, 5.907, 24.638], [1.015, 5.923, 20.975], [4.936, 9.38, 19.339], [6.073, 9.41, 23.112], [9.724, 0.575, 20.588], [4.005, 7.579, 18.964], [8.043, 2.129, 17.137], [6.994, 3.91, 17.046], [2.489, 7.468, 20.469], [6.229, 2.594, 20.994], [6.637, 7.696, 18.843], [8.802, 6.025, 20.546], [2.192, 5.909, 24.587], [0.822, 2.409, 23.107], [9.885, 9.409, 24.638], [4.958, 0.66, 22.82], [3.58, 5.767, 20.682], [5.088, 5.903, 19.198], [2.45, 8.822, 16.607], [10.207, 7.659, 22.824], [5.132, 2.117, 19.363], [4.959, 7.658, 22.825], [6.084, 9.084, 20.986], [10.208, 4.16, 22.822], [6.774, 0.544, 17.045], [2.192, 2.409, 24.58], [3.129, 5.913, 16.243], [8.738, 4.157, 24.215], [6.076, 2.409, 23.117], [7.69, 3.987, 20.448], [9.885, 5.908, 24.638], [7.686, 7.824, 20.593], [3.482, 2.498, 20.488], [4.958, 4.158, 22.824], [2.234, 0.656, 22.625], [0.547, 0.83, 19.052], [0.824, 5.91, 23.112], [2.192, 9.412, 24.585], [3.486, 4.156, 24.213], [7.443, 2.412, 24.594], [7.486, 4.154, 22.631], [5.421, 2.23, 17.266], [2.282, 4.102, 20.519], [10.247, 5.725, 19.223], [7.486, 0.664, 22.631], [4.542, 1.57, 13.075], [7.485, 7.658, 22.63], [4.633, 9.408, 24.636], [3.486, 0.657, 24.21], [1.02, 2.239, 21.11], [6.072, 5.908, 23.114], [0.768, 3.989, 19.237], [3.487, 7.657, 24.214], [7.443, 9.412, 24.585], [6.324, 0.475, 19.032], [2.236, 4.16, 22.626], [8.759, 9.405, 20.178], [8.738, 7.658, 24.214], [9.886, 2.407, 24.635], [10.207, 0.658, 22.82], [9.528, 7.073, 17.777], [3.766, 0.559, 18.998], [4.634, 2.406, 24.639], [6.14, 4.002, 18.963], [0.961, 4.995, 16.988], [2.263, 0.639, 20.432], [7.443, 5.91, 24.587], [6.024, 5.853, 17.134], [4.288, 8.197, 14.856], [2.236, 7.658, 22.63], [0.823, 9.409, 23.11], [8.739, 0.658, 24.215], [1.341, 7.142, 18.773], [9.964, 1.428, 15.031], [8.664, 4.416, 18.509], [10.276, 2.532, 17.624], [6.396, 0.856, 15.084], [3.385, 4.568, 18.501], [1.808, 7.056, 11.749], [9.682, 6.456, 12.104], [6.267, 5.9, 20.85], [1.279, 5.509, 13.671], [8.824, 2.337, 20.238], [8.081, 9.571, 16.49], [7.309, 7.291, 14.854], [5.048, 6.029, 14.61], [7.649, 7.445, 16.854], [1.187, 7.174, 16.557], [8.213, 10.218, 14.099], [1.375, 2.768, 13.533], [2.74, 3.131, 16.35], [0.836, 9.694, 21.04], [4.446, 2.203, 15.118], [3.343, 9.316, 20.675], [8.995, 5.701, 14.027], [8.375, 5.061, 15.916]]}, "structure_after_r2SCAN": {"cell_angstrom": [10.5, 10.5, 30.0], "elements": "Si O O O O O O O O O Si O Si O O Si Si Si O O O O Si O O O O O Si O O Si O O O Si Si O O O O O O O O Si O Si O O Si Si Si O Si Si Si Si O O Si O O Si O O O Si O O Si O O O Hf Hf Hf O O Hf Hf O O O O Hf O O O Hf O O Hf O O O Hf O O Hf Hf Hf O Hf O O O O Hf O Hf O O O Hf Hf O O O O Hf O Hf O Hf O O O O Hf O O O O O O O Hf O O O O Hf Hf O O O La O O La O O O O O O La Pa Pa La O O O Pa O Pa O", "tags": "101111111000101100001001001001001111110001001000101111111000110011000111211211111111222211121212121221211221222221112122212122121222112111211222111111111111111111111111", "positions_angstrom": [[6.793, 4.346, 11.534], [1.604, 3.578, 8.771], [8.511, 6.838, 9.77], [0.694, 0.326, 10.142], [0.221, 5.311, 10.098], [8.086, 9.653, 9.937], [7.684, 8.55, 12.34], [5.595, 4.972, 10.676], [5.549, 9.12, 10.635], [5.848, 6.997, 9.134], [1.526, 3.075, 7.238], [8.261, 9.441, 5.507], [3.909, 8.914, 15.874], [1.726, 1.472, 7.173], [5.863, 3.426, 15.263], [10.199, 1.352, 10.853], [8.939, 3.014, 6.153], [4.393, 4.19, 7.18], [9.164, 0.213, 7.63], [5.529, 4.785, 6.122], [4.704, 1.062, 10.504], [5.599, 0.946, 6.336], [9.341, 0.075, 6.012], [0.312, 2.816, 10.934], [7.541, 5.536, 7.691], [2.897, 3.779, 6.574], [3.599, -0.063, 15.374], [0.413, 10.182, 5.75], [8.28, 0.438, 8.95], [2.229, 4.292, 11.445], [4.138, 5.215, 8.413], [7.196, 8.347, 6.139], [8.928, 1.562, 9.897], [9.437, 3.404, 13.614], [0.737, 8.204, 10.304], [10.342, 2.047, 13.697], [1.428, 9.465, 9.632], [10.139, 7.02, 15.132], [1.435, 9.415, 7.99], [3.192, 10.084, 6.102], [8.231, 4.339, 5.45], [6.833, 0.371, 11.999], [5.116, 2.912, 7.876], [6.744, 0.899, 8.665], [8.252, 4.487, 10.806], [7.1, 5.345, 6.132], [7.702, 2.66, 7.177], [7.386, 6.855, 8.635], [2.936, 9.557, 10.286], [7.171, 6.848, 5.451], [1.148, 3.97, 10.253], [4.741, 5.966, 9.723], [5.606, 1.448, 11.795], [6.433, 2.803, 11.667], [4.432, 10.065, 9.931], [9.252, 5.755, 10.68], [7.053, 9.436, 11.185], [1.708, 10.411, 6.734], [7.702, 8.119, 7.669], [9.097, 1.572, 5.361], [2.567, 4.178, 17.001], [6.968, 5.066, 12.981], [4.488, 10.1, 8.331], [6.295, 1.896, 7.474], [5.135, 9.002, 17.01], [9.891, 1.007, 12.434], [5.653, 8.899, 6.157], [4.717, 10.113, 6.722], [10.487, 3.394, 6.664], [3.597, 3.968, 13.731], [2.104, 3.988, 13.136], [3.591, 6.663, 10.566], [4.558, 5.408, 24.585], [0.963, 5.444, 20.91], [4.887, 8.921, 19.297], [5.996, 8.911, 23.058], [9.671, 0.11, 20.556], [3.98, 7.111, 18.937], [7.994, 1.703, 17.051], [7.01, 3.503, 16.988], [2.459, 6.994, 20.446], [6.142, 2.138, 20.919], [6.634, 7.263, 18.775], [8.752, 5.533, 20.492], [2.116, 5.41, 24.534], [0.746, 1.91, 23.053], [9.808, 8.91, 24.585], [4.882, 0.161, 22.767], [3.529, 5.27, 20.626], [5.031, 5.427, 19.148], [2.466, 8.418, 16.539], [10.13, 7.16, 22.77], [5.047, 1.679, 19.294], [4.883, 7.159, 22.772], [6.024, 8.589, 20.928], [10.132, 3.661, 22.769], [6.705, 0.118, 17.007], [2.116, 1.91, 24.526], [3.079, 5.542, 16.246], [8.662, 3.658, 24.162], [5.999, 1.91, 23.063], [7.628, 3.506, 20.398], [9.808, 5.409, 24.585], [7.633, 7.332, 20.566], [3.401, 2.015, 20.432], [4.882, 3.659, 22.771], [2.157, 0.158, 22.571], [0.474, 0.328, 18.981], [0.747, 5.411, 23.059], [2.116, 8.914, 24.532], [3.41, 3.658, 24.159], [7.367, 1.913, 24.541], [7.41, 3.655, 22.578], [5.344, 1.796, 17.19], [2.22, 3.613, 20.483], [10.207, 5.247, 19.176], [7.409, 0.165, 22.578], [4.61, 1.426, 13.039], [7.409, 7.16, 22.577], [4.557, 8.909, 24.582], [3.41, 0.158, 24.157], [0.924, 1.72, 21.049], [5.996, 5.409, 23.061], [0.719, 3.5, 19.191], [3.411, 7.158, 24.16], [7.366, 8.913, 24.532], [6.252, 0.04, 18.983], [2.16, 3.661, 22.573], [8.711, 8.918, 20.202], [8.661, 7.159, 24.161], [9.81, 1.908, 24.582], [10.13, 0.159, 22.767], [9.536, 6.649, 17.753], [3.701, 0.088, 18.942], [4.557, 1.907, 24.585], [6.113, 3.547, 18.881], [0.932, 4.624, 17.006], [2.198, 0.146, 20.377], [7.367, 5.411, 24.534], [5.998, 5.471, 17.07], [4.266, 7.844, 14.728], [2.159, 7.159, 22.576], [0.747, 8.91, 23.057], [8.662, 0.159, 24.162], [1.315, 6.726, 18.748], [10.031, 1.171, 14.997], [8.627, 3.98, 18.427], [10.256, 2.038, 17.579], [6.342, 0.467, 15.046], [3.361, 4.083, 18.443], [1.774, 6.937, 11.768], [9.628, 6.353, 12.137], [6.211, 5.427, 20.786], [1.23, 5.27, 13.617], [8.756, 1.867, 20.161], [8.016, 9.168, 16.474], [7.353, 6.964, 14.843], [5.045, 5.664, 14.627], [7.646, 7.024, 16.862], [1.154, 6.81, 16.608], [8.183, 9.94, 14.084], [1.392, 2.542, 13.463], [2.681, 2.761, 16.258], [0.778, 9.203, 20.982], [4.424, 1.856, 15.085], [3.299, 8.844, 20.63], [8.987, 5.442, 14.006], [8.33, 4.78, 15.886]]}, "run_times": ["melt and quench of 2 cells with the learned potential PET-MAD, 64 runs (168 atoms): 1,933 to 6,230 s each on 4 vCPUs (AMD EPYC, Intel Xeon).", "r²SCAN relaxation, 128 runs (168 atoms): 371 to 2,107 s each on 16 vCPUs (AMD EPYC, Intel Xeon).", "HSE06 single point, 4 runs (168 atoms): 621 to 896 s each on 16 vCPUs (AMD EPYC, Intel Xeon)."]}